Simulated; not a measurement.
{"formula": "Ca2MgPd", "space_group": "P4/mmm", "property": "Bader charges", "method": {"name": "r²SCAN, with Bader's analysis of the density", "program": "our DFT code", "known_error": "In our tests on over 100 crystals, our DFT code's and VASP's mean charges of an element differed by 0.01 e in the median, and by about 0.3 e at most, in perchlorates, where our DFT code's match a calculation with all the electrons."}, "notes": ["A Bader charge is not an oxidation state: in a salt it's usually smaller, and in an alloy it also counts how the atoms share the space.", "Our own script averages the atoms' charges, and gives any maximum of the density on a bond between two like atoms of a non-metal or metalloid to those atoms.", "Electrons between the atoms, as in an electride, count as an atom's unless the density has a maximum there."], "values": {"mean_charges_e": {"Ca": 1.27, "Mg": -0.75, "Pd": -1.78}, "mean_basin_volumes_Å3": {"Ca": 15.8, "Mg": 38.2, "Pd": 35.3}}, "structure": {"cell": {"a": 3.583, "c": 8.188}, "sites": [["Ca", "2g", 0, 0, 0.2937], ["Mg", "1c", 0.5, 0.5, 0], ["Pd", "1d", 0.5, 0.5, 0.5]], "relaxed_in": "r²SCAN", "starting_structure": "a calculated one from the Alexandria database"}, "ground_state": {"method": "r²SCAN", "program": "our DFT code", "energy_above_hull_meV_per_atom": 95, "magnetic_order": "none"}, "run_times": {"this_property": ["Our DFT code, r²SCAN single point with Bader charges (4 atoms, 2,028 k-points): 15 s on 4 vCPUs (AMD EPYC)."]}}